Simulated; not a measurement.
{"capacitor": "A film of tetragonal (P4mm) PbTiO₃ (001), 13 cation planes thick, ending in TiO₂, at the polar bulk's lattice, between Pt(001) electrodes", "model": "It's a periodic stack at 0 K, which starts as one domain with abrupt, coherent interfaces, though the search may move their outermost anions. One slab of the electrode joins the film's top to the next image's bottom, which shorts the capacitor. The cell's area is 15.0 Å², each plane has 1 of the film's cations, and the electrodes are strained onto it. All but three planes at each face of the film move sideways as one, so in its middle the octahedra can't tilt, nor the film polarise in its plane. Each electrode is centred on the fourfold axis of a simple perovskite's cell, and the stack is held to whatever symmetry it has.", "method": "Plane-wave PAW DFT in VASP 6.6.1 at 520 eV, with 6 irreducible k-points, Gaussian smearing of 0.15 eV and no spin. For each face the learned potential PET-MAD proposed structures, from the registries that keep a simple perovskite's fourfold axis, at one orientation of the electrode. The whole stack's atoms and its third cell vector were then relaxed in r²SCAN+rVV10, with PET-MAD proposing the steps. Every other method is a single point on that structure. A barrier is the distance from the Fermi level to the film's band edge, extrapolated to its outermost cations along the straight line of the electrostatic potential at its middle's atoms, whose slope is the field. In a polar (001) fluorite that line is fitted with a tail from each face, which falls to 31% a plane, so its field is the one that the middle would have without the faces' distortions. r²SCAN+rVV10's edges are those of a crystal that repeats the film's middle, on a Γ-centred mesh and without spin–orbit coupling. Each other method's edges are those, moved by its difference from r²SCAN+rVV10 in the bulk. r²SCAN+rVV10, PBEsol, LDA and RPBE, whose gaps are too small, are each self-consistent in the whole stack, as is TASK, whose gap is wider. The values with HSE06's edges keep r²SCAN+rVV10's potential and Fermi level in the stack. HSE06's shift of the bulk's edges is calculated with the PAW file Pb_d, and everything else with Pb_d_GW. The polarisation is the Berry phase of the crystal that repeats the middle, and the displacement field adds the electrons' response to the film's field, by PBEsol's optical permittivity. A layer's offset is null where it lacks a fifth or more of the bulk's anions. A contact is a pair within 1.2 times the sum of its covalent radii, and isn't a bond where anions lie between two metals.", "known_errors": "These ideal interfaces miss our marks against measured ones, which are rough, oxidised and full of defects. Our 52 barriers with HSE06's edges are a mean of 0.6 eV (28%) off, counting three that we couldn't calculate as wholly wrong, and their changes between electrodes 0.47 eV (94%), with 71% of signs right. In GaN the Fermi level always came out too near the valence band, by up to 1.2 eV. In our own tests, HSE06 in the whole stack differed from its edges alone by a mean of 0.15 eV, and by up to 0.7 (25%). An electrode twice as thick moved two stacks' barriers by up to 0.07 eV (3%), and Quantum ESPRESSO matched VASP's PBEsol barriers to a mean of 0.01 eV (under 1%). The barriers' changes on switching also miss our mark. Eight are a mean of 0.7 eV (130%) from measured ones, which is worse than guessing no change. SrRuO₃'s screening length on BaTiO₃ is 2.1 and 3.4 times two measured ones. An electrode twice as thick moved two stacks' changes by 0.05 eV (14 and 10%). Faces of nearly the same energy can have very different barriers, and the search can miss a lower one. Between HfO₂, Hf₀.₅Zr₀.₅O₂ and ZrO₂ on one electrode, beyond the usual shift between those films, 30% of the barriers differed by over 0.25 eV (14% of their mean), and the worst by 2.5 eV, which can reverse the change on switching. So such a difference may come from the face that was found, and not from the film or electrode.", "numerical_checks": "The relaxation took 6 DFT points, and left a largest force of 0.012 eV/Å. A single point with spin kept some moments, but changed the energy by under 0.005 eV a cell, which is too little to tell whether the stack is magnetic. A finer k-mesh moves PBEsol's barriers by up to 0.019 eV (1.1% of its gap), and the voltage across the film from -0.520 to -0.536 V (by 3%).", "doubts": ["Some of these results are doubtful; see the notes after them."], "the_film's_bulk": {"lattice": "stress-free", "atoms_in_its_cell": 5, "that_cell's_r²SCAN+rVV10_edges_A": [3.879, 3.879, 4.179], "angles_deg": [90.0, 90.0, 90.0], "gaps_eV": {"r²SCAN+rVV10": 2.04, "PBEsol": 1.7, "LDA": 1.64, "RPBE": 1.78, "TASK": 2.55, "HSE06": 2.94}, "the_polar_phase's_r²SCAN+rVV10_polarisation_across_the_film_uC_per_cm2": 91.8, "its_PBEsol_optical_permittivity": 6.77}, "the_electrodes": {"crystal": "fcc Pt", "face": "Pt(001)", "r²SCAN+rVV10_bulk_a_b_c_A": [3.935, 3.935, 3.935], "principal_strains_to_fit_the_film_percent": [-1.4, -1.4], "atomic_planes": 5, "atoms_in_its_first_plane": {"Pt": 2}}, "on_switching": {"about": "The downward state is the upward one inverted. Each electrode keeps one registry in both polarities, but its bonding can change. The effective screening length is ε₀ times the barrier's change over the displacement field's, and is negative where that bonding outweighs the imperfect screening.", "either_electrode": {"electron_barrier_with_the_polarisation_pointing_away_less_towards_it_eV": {"r²SCAN+rVV10": 0.53, "PBEsol": 0.52, "LDA": 0.52, "RPBE": 0.53, "TASK": 0.61, "the_methods_agree_in_sign": "yes", "PBEsol_on_a_finer_k-mesh": 0.54}, "r²SCAN+rVV10_effective_screening_length_A": 0.029}}, "polarised_upwards": {"outcome": "It stays polar, with 91% of the bulk's polarisation across its middle.", "between_the_outermost_cation_planes_A": 24.76, "barriers_at_the_bottom_and_top_eV": {"HSE06's edges on r²SCAN+rVV10's line-up": {"for_electrons": [1.32, 0.79], "for_holes": [1.59, 2.13]}, "r²SCAN+rVV10": {"for_electrons": [0.8, 0.27], "for_holes": [1.22, 1.75]}, "PBEsol": {"for_electrons": [0.62, 0.1], "for_holes": [1.05, 1.57]}, "LDA": {"for_electrons": [0.58, 0.06], "for_holes": [1.04, 1.56]}, "RPBE": {"for_electrons": [0.66, 0.14], "for_holes": [1.1, 1.62]}, "TASK": {"for_electrons": [1.02, 0.41], "for_holes": [1.51, 2.12]}, "PBEsol_on_a_finer_k-mesh": {"for_electrons": [0.64, 0.11], "for_holes": [1.03, 1.57]}}, "upward_field_in_the_film_MV_per_cm": {"r²SCAN+rVV10": -2.2, "PBEsol": -2.1, "LDA": -2.1, "RPBE": -2.1, "TASK": -2.4}, "r²SCAN+rVV10_in_the_middle": {"upward_polarisation_of_its_structure_at_no_field_uC_per_cm2": 83.5, "upward_displacement_field_uC_per_cm2": 82.2, "strain_across_the_film_percent": -1.0}, "r²SCAN+rVV10_cation_planes_from_the_bottom": {"height_A": [0.0, 2.18, 4.13, 6.33, 8.27, 10.46, 12.4, 14.6, 16.54, 18.73, 20.67, 22.83, 24.76], "cations'_offset_above_their_layer's_anions_A": [0.26, 0.39, 0.31, 0.41, 0.31, 0.41, 0.31, 0.41, 0.31, 0.41, 0.31, 0.36, 0.38], "that_offset_in_the_bulk_A": [0.34, 0.47, 0.34, 0.47, 0.34, 0.47, 0.34, 0.47, 0.34, 0.47, 0.34, 0.47, 0.34], "states_at_the_Fermi_level_per_eV_and_cation": [0.057, 0.0047, 0.0022, 9.7e-05, 6.1e-05, 3.8e-06, 6.1e-05, 1.4e-05, 0.00097, 0.00073, 0.024, 0.045, 0.25], "cations'_mean_Bader_charge_e": [2.23, 1.44, 2.29, 1.43, 2.29, 1.43, 2.3, 1.43, 2.29, 1.43, 2.29, 1.43, 2.12]}, "r²SCAN+rVV10_interfaces": {"bottom": {"outermost_cations_to_the_electrode's_first_plane_A": 2.34, "that_plane's_buckling_A": 0.0, "outermost_non-metals'_heights_beyond_those_cations_A": {"O": [0.26, 0.26]}, "contacts_from_the_film_to_the_electrode": [{"pair": "O–Pt", "per_nm2": 13.3, "shortest_and_mean_A": [2.08, 2.08]}, {"pair": "Ti–Pt", "per_nm2": 26.6, "shortest_and_mean_A": [3.04, 3.04]}], "Bader_charge_of_the_electrode's_nearer_half_e_per_nm2": 1.49, "outermost_non-metals'_mean_Bader_charges_e": {"O": -1.1}, "search": "Of 4 structures relaxed on PET-MAD, no other was distinct and low enough to try in DFT."}, "top": {"outermost_cations_to_the_electrode's_first_plane_A": 2.04, "that_plane's_buckling_A": 0.0, "outermost_non-metals'_heights_beyond_those_cations_A": {"O": [-0.38, -0.38]}, "contacts_from_the_film_to_the_electrode": [{"pair": "O–Pt", "per_nm2": 13.3, "shortest_and_mean_A": [2.42, 2.42]}, {"pair": "Ti–Pt", "per_nm2": 26.6, "shortest_and_mean_A": [2.81, 2.81]}], "Bader_charge_of_the_electrode's_nearer_half_e_per_nm2": -1.92, "outermost_non-metals'_mean_Bader_charges_e": {"O": -1.18}, "search": "Of 4 structures relaxed on PET-MAD, no other was distinct and low enough to try in DFT."}}, "r²SCAN+rVV10_structure": {"formula": "Ti7O20Pb6Pt10", "cell_A": [[3.879, 0.0, 0.0], [0.0, 3.879, 0.0], [0.0, 0.0, 37.263]], "atoms_x_y_z_A": "Pt 0.00 0.00 -4.40; Pt 1.94 1.94 -4.39; Pt 1.94 0.00 -2.34; Pt 0.00 1.94 -2.34; O 1.94 0.00 -0.26; O 0.00 1.94 -0.26; Ti 1.94 1.94 0.00; O 1.94 1.94 1.78; Pb 0.00 0.00 2.18; O 1.94 0.00 3.82; O 0.00 1.94 3.82; Ti 1.94 1.94 4.13; O 1.94 1.94 5.91; Pb 0.00 0.00 6.33; O 1.94 0.00 7.96; O 0.00 1.94 7.96; Ti 1.94 1.94 8.27; O 1.94 1.94 10.05; Pb 0.00 0.00 10.46; O 1.94 0.00 12.10; O 0.00 1.94 12.10; Ti 1.94 1.94 12.40; O 1.94 1.94 14.19; Pb 0.00 0.00 14.60; O 1.94 0.00 16.23; O 0.00 1.94 16.23; Ti 1.94 1.94 16.54; O 1.94 1.94 18.33; Pb 0.00 0.00 18.73; O 1.94 0.00 20.36; O 0.00 1.94 20.36; Ti 1.94 1.94 20.67; O 1.94 1.94 22.46; Pb 0.00 0.00 22.83; O 1.94 0.00 24.38; O 0.00 1.94 24.38; Ti 1.94 1.94 24.76; Pt 1.94 0.00 26.80; Pt 0.00 1.94 26.80; Pt 1.94 1.94 28.83; Pt 0.00 0.00 28.86; Pt 1.94 0.00 30.85; Pt 0.00 1.94 30.85"}}, "notes_on_the_results": {"doubts": ["In this stack, in r²SCAN+rVV10 a band edge at a face is within 0.3 eV of the Fermi level or past it, so carriers may spill into the film and screen it more than they would with the true gap."]}, "run_times": ["r²SCAN+rVV10 relaxation of the film's bulk crystal in VASP (5 atoms): 538 s on 32 vCPUs (AMD EPYC).", "r²SCAN+rVV10, PBEsol, LDA, RPBE, TASK band edges of the film's bulk crystal in VASP (5 atoms): 48 s on 32 vCPUs (AMD EPYC).", "r²SCAN+rVV10, HSE06 band edges of the film's bulk crystal in VASP (5 atoms): 689 s on 32 vCPUs (AMD EPYC).", "r²SCAN+rVV10 Berry phases and PBEsol optical permittivity of the film's bulk crystal in VASP (5 atoms): 880 s on 32 vCPUs (AMD EPYC).", "r²SCAN+rVV10 relaxation of an electrode's bulk crystal in VASP (4 atoms): 309 s on 16 vCPUs (AMD EPYC).", "search for an interface's structure with the learned potential PET-MAD, 2 runs (28 atoms): 38 to 39 s each on 8 vCPUs (Intel Xeon).", "first relaxation of a capacitor with the learned potential PET-MAD (43 atoms): 18 s on 8 vCPUs (AMD EPYC).", "r²SCAN+rVV10 relaxation of a capacitor in VASP, with steps from PET-MAD (43 atoms): 1,266 s on 32 vCPUs (AMD EPYC).", "r²SCAN+rVV10 single point of a capacitor in VASP, with Bader charges by critic2 (43 atoms): 246 s on 32 vCPUs (AMD EPYC).", "PBEsol, LDA, RPBE single points of a capacitor in VASP (43 atoms): 206 s on 32 vCPUs (AMD EPYC).", "PBEsol single point of a capacitor in VASP (43 atoms): 291 s on 32 vCPUs (AMD EPYC).", "r²SCAN+rVV10 single point of a capacitor with spin in VASP (43 atoms): 636 s on 32 vCPUs (AMD EPYC).", "TASK single point of a capacitor in VASP (43 atoms): 288 s on 32 vCPUs (AMD EPYC).", "r²SCAN+rVV10 band edges and Berry phase of a crystal that repeats the film's middle in VASP (5 atoms): 152 s on 32 vCPUs (AMD EPYC)."]}